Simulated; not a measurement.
{"formula": "ScCoGa", "space_group": "P6_3/mmc", "property": "magnetic ground state among collinear orders", "method": {"name": "r²SCAN", "program": "dft", "known_error": "On metals of V to Ni other than oxides and halides in our tests, it told rightly whether a magnet has a net moment or is an antiferromagnet in 82 of 96, made strong magnets' net moments 14% too large on average, and gave moments to 13 of 22 that have no magnetic order. Its competing phases and elements may have used any of our builds. Put on one zero, their energies agreed within 0.13 meV per atom in nine of ten, but about one magnetic run in fifty ended in another state."}, "notes": ["The moments are spins alone, and a site's is that within a sphere whose radius is about 0.4 of its atom's shortest bond.", "r²SCAN puts the magnetic metals Cr, Fe and Co too low in energy beside many of their compounds, so one that has been made can seem unstable, most of all where that element is among its competing phases.", "Plain r²SCAN's moments in the antiferromagnetic metals that we tested were about right where the measured ones are large, but 1 to 2 μB too high where those are about 2 μB or less. Plain r²SCAN also gives moments, small or large, to many metals that have no magnetic order."], "caution": "Some of these results are doubtful; see the notes after them.", "structure": {"cell": {"a": 4.24, "c": 6.065}, "sites": [["Sc", "2a", 0, 0, 0], ["Co", "2c", "1/3", "2/3", 0.25], ["Ga", "2d", "1/3", "2/3", 0.75]], "relaxed_in": "r²SCAN", "starting_structure": "a calculated one from the Alexandria database"}, "values": {"magnetic_order": "antiferromagnetic", "kind_of_order_is_decided_in_this_method": true, "net_moment_μB_per_formula_unit": 0.0, "site_moments_μB": {"Sc": [0.06, -0.06], "Co": [1.37, -1.37]}, "list_of_orders": [{"order": "the ground state's order (spins opposed in 2/3 of the Co–Co pairs at 3.89 Å and 2/3 at 4.22 Å)", "energy_meV_per_magnetic_atom": -73}, {"order": "spins opposed in all of the Co–Co pairs at 3.89 Å and none at 4.22 Å", "energy_meV_per_magnetic_atom": -64}, {"order": "spins opposed in 1/3 of the Co–Co pairs at 3.89 Å and 2/3 at 4.22 Å", "energy_meV_per_magnetic_atom": -47}, {"order": "spins opposed in half of the Co–Co pairs at 3.89 Å and 2/3 at 4.22 Å", "energy_meV_per_magnetic_atom": -35}, {"order": "parallel spins", "energy_meV_per_magnetic_atom": 0}]}, "ground_state": {"method": "r²SCAN", "program": "dft", "energy_above_hull_meV_per_atom": 100}, "notes_on_the_results": {"notes": ["By their coarse meshes of k-points, the list's energies can be several meV off.", "Another structure of this formula, one built by analogy with a form of YCoGa, in space group Pnma, lies 63 meV per atom below the crystal.", "Spins are opposed in 2/3 of the Co–Co pairs at 3.90 Å and in 2/3 at 4.24 Å. The spins form alternating (110) layers, 2.1 Å apart.", "This is the lowest state found from seven collinear starts. The list's distances and energies, per Co, are from rougher runs with fewer k-points, on the structure relaxed from parallel spins. With the two compared states relaxed and with the full k-points, this state lies 75 meV per Co below parallel spins. The list leaves out further states, from +34 up.", "In its magnetic order, a distortion strains the crystal by up to 0.5% and shifts atoms by up to 0.01 Å, which is averaged out in the structure that is given."]}}